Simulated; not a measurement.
{"formula": "Ta4NiSi", "space_group": "P4/mcc", "property": "optical response and colour of a metal", "method": {"name": "r²SCAN", "program": "dft", "known_error": "In our tests on 21 metals, its reflectance near 633 nm missed the measured one by 4 percentage points in the median, but by 19 to 28 in copper, TiN and AuAl₂, and in an earlier test by 38 in VN."}, "notes": ["The spectrum is that of independent particles, without local fields or spin–orbit coupling. The free electrons' damping isn't calculated, but taken as 0.1 eV. The transitions between bands are smeared by 0.1 eV, and their lifetimes, which would smooth peaks and dips, are left out.", "A reflectance is a flat surface's at normal incidence, and the colour is that of its mirror reflection in daylight. They and ε are means over polarisations. The film is free-standing and has that mean ε, and the sunlight is AM1.5G. The sphere is far smaller than the wavelength, and a value for a range is a mean over photon energy.", "The lowest plasmon is taken as the first energy at which ε₁ rises through zero with an ε₂ under 2, or under 5 if that zero is sharp. The strongest peak of energy loss can lie far higher. Over 8 eV ε₁ often grazes zero, so the plasmon can be many eV wide, and another zero could have counted. Its energy hasn't been tested against measurement."], "caution": "The crystal's structure or ground state is in some doubt; see the notes after the results.", "structure": {"cell": {"a": 6.214, "c": 4.899}, "sites": [["Ta", "8m", 0.1542, 0.3347, 0], ["Ni", "2a", 0, 0, 0.25], ["Si", "2c", 0.5, 0.5, 0.25]], "relaxed_in": "r²SCAN", "starting_structure": "a calculated one, made by putting other elements into a structure from the Materials Project or the Crystallography Open Database and relaxing it with the learned potential PET-OMat"}, "values": {"unscreened_plasma_energy_of_free_electrons_eV": 2.56, "least_unscreened_plasma_energy_over_polarisations_eV": 2.11, "polarisation_of_plasmon_and_onset": "along c", "lowest_plasmon_eV": 20.9, "interband_onset_eV": null, "reflectance_percent": {"450 nm": 55, "550 nm": 53, "633 nm": 55, "650 nm": 55}, "permittivity_at_633_nm": {"ε1": 5.8, "ε2": 26}, "interband_ε2": {"0.5 eV": 65, "0.75 eV": 40, "1 eV": 39, "1.25 eV": 35, "1.5 eV": 34, "2 eV": 26, "3 eV": 18, "5 eV": 11}, "colour_CIELAB": {"L*": 79, "a*": 0, "b*": -1, "C*": 1}, "sunlight_absorbed_by_an_opaque_piece_percent": 42, "daylight_through_a_10_nm_film_percent": 18, "width_of_hyperbolic_range_eV": 0.0, "absorption_of_a_small_sphere_in_water_um2_per_um3": {"400 to 700 nm": 11, "700 to 1350 nm": 3.8}, "mean_interband_ε2_from_800_to_2500_nm": 40}, "ground_state": {"method": "r²SCAN", "program": "dft", "energy_above_hull_meV_per_atom": 53, "magnetic_order": "none"}, "notes_on_the_results": {"notes": ["The free electrons' plasma energy is 2.56 eV (2.1 across c and 3.3 along c). The plasmon is given for light polarised along c, where the crystal conducts best. That polarisation's ε₁ first rises through zero at 0.71 eV, but with an ε₂ of 40 that is too damped to count as a plasmon. The lowest zero that is sharp, or has little loss, is the plasmon at 20.90 eV.", "For light polarised along c, the ε₂ of the transitions between bands is already over 1 at 0.3 eV, the lowest energy that is looked at, so no onset is given. A clear window, in which it stays under 1 just above the plasmon, is looked for only where the plasmon lies under 5 eV.", "The absorption of a small sphere of it in water has no strong, clear peak between 0.5 and 5 eV, but rises to 49 μm² per μm³ by 5 eV. The sphere's plasmon needs ε₁ near −3.5 and a small ε₂.", "From 5.82 eV to 6.85 eV, ε₁ is negative for one polarisation and positive for another, and that is the widest of several such stretches. But to count as hyperbolic it has to be larger in size than ε₂ in both, and no such range is 0.05 eV wide. Within that stretch it comes nearest at 6.49 eV, where ε is 0.93 + 8.9i across c and −0.84 + 8.1i along c.", "The remaining notes are on the crystal's structure and ground state.", "The crystal lies 53 meV per atom above another structure of this formula, one from OQMD in space group I422."]}, "run_times": {"this_property": ["r²SCAN single point with independent-particle optics (12 atoms, 300 k-points, 150-point k-mesh for the optics, 184 bands, k·p interpolation between the k-points): 81 s on 4 vCPUs (AMD EPYC)."]}}